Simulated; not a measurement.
{"property": "capture of carriers at a defect's level", "host": "zinc-blende ZnS", "formula": "ZnS", "space_group": "F-43m", "defect": "a vacancy of S", "symbol": "v_S", "level": "(+1/0)", "series": ["Capture at the levels of v_S in zinc-blende ZnS", "Capture at the (+1/0) level of v_S in zinc-blende ZnS, alone and with a neighbouring defect", "Capture at the (+1/0) level of defects on a site of S in zinc-blende ZnS", "Capture at the (+1/0) level of a vacancy on an anion's site, in several hosts"], "method": "Every value is calculated by DFT, and not measured, in our plane-wave PAW DFT code. Each is under its method's name: the screened hybrid HSE06; DD-r²SCAN, which is r²SCAN with a share of 1/ε∞ = 0.184 of unscreened exact exchange; the middle-range hybrid HISS; or plain r²SCAN, whose gap is too narrow. The cell has 216 sites, on r²SCAN's lattice, with one mean-value k-point and smooth cutoffs centred on 300 eV (HSE06 and HISS) and 360 eV (DD-r²SCAN and r²SCAN). Each charge's start came from a search of many sites, shapes and spins in r²SCAN and HSE06, on an earlier build. HSE06 relaxed those starts. To find two states that a downhill path joins, one charge's structure is then given the other charge and relaxed. Each method relaxed both states at those spins, and followed each along the line through the minima, with closed shells kept unpolarised. Lower electronic states were searched for at both minima's structures, and not at the other points. The points take a looser SCF tolerance than the default, which moved a test's energy by under 0.2 meV. Where the carrier leaves its orbital on the defect, the difference of the two curves is extended as a straight line. Levels have Kumagai and Oba's correction (Phys. Rev. B 89, 195205), and count from that method's own band edges. The ions beyond the cell are added, as a second vibration that a point charge displaces, to the relaxation energies, Huang–Rhys factors, light, barriers and cross-sections. Cross-sections follow Alkauskas, Yan and Van de Walle (Phys. Rev. B 90, 075202), on each method's anharmonic curves. All take HSE06's electron–phonon coupling with the bands within 26 meV of the edge, uncorrected for the cell's charge, and a point charge's Sommerfeld factor at HSE06's harmonic mean mass. That analysis is by our own code. There is no spin–orbit coupling, dispersion term, vibrational entropy or narrowing of the gap by vibrations.", "lab_check": {"result": "This kind missed most of the marks that were set before it was compared with measurements. Only its levels passed. The figures are HSE06's, mostly for Si, Ge and GaN, and no gate oxide or silicon nitride was checked.", "levels": "Passed in HSE06 and DD-r²SCAN, and missed in the other two. 55 of 57 were found, and missed by 0.13 eV on average (10% of the gap), and by up to 0.67. DD-r²SCAN's missed by 0.13, HISS's by 0.18 and r²SCAN's by 0.28. Differences within a host missed by 0.14 eV, which is 90% of their mean size, though those over 0.2 eV had the right sign in 93% of pairs. The only three in oxides (Ga₂O₃ and ZnO) were all about 0.4 eV too shallow (34 to 71% of their depth). HSE06's gaps of GaN and AlN are 8% too narrow, and the other hybrids' 5 to 16% too wide. Oxides' gaps may be further off.", "relaxation_energies": "Missed. 20 were too large by 0.17 eV on average (53% of the measured mean), as an offset and not a factor, and the other hybrids' were larger still. In GaN about 0.07 eV of that comes from how the measured ones are defined. Changes within a host were good to 28%, and those over 0.1 eV had the right sign in 96% of pairs. Ten phonon energies were 37% too low, largely as they leave out the ions beyond the cell.", "light": "Missed. All 16 energies were too low, by 0.45 eV on average (17%; DD-r²SCAN's missed by 12% and HISS's by 11%) and by up to 1.3 in ZnO, though changes over 0.2 eV within a host all had the right sign. Ten widths in GaN were within 11% on average, but their order was unreliable.", "cross_sections": "Missed badly. 30 of 44 got a value. The 16 that release under three times their relaxation energy were off by a median factor of 10, and by up to 10⁵. The other 14 were off by a median factor of about 6,000, and by up to 10¹⁰ or more, nearly all too low, as were all 7 at attractive centres.", "barriers": "Missed. The cross-sections' own had a value for only 11, which missed by 0.02 eV on average, or as much as their size. Of the 16 classical barriers on the curves, 8 were under 0.1 eV, and the rest were 0.12 to 2.3 eV. So a high barrier or a small cross-section here doesn't show that the real capture is slow."}, "known_error": "A random sample, of 69 levels of 25 defects, was repeated in HSE06 in a cell about twice as large, at one k-point. In gaps over 2 eV the levels moved by 0.3% of the gap on average, the relaxation energies by 1.5% of their mean and the barriers by 5% of theirs. In narrower gaps those were 1.3%, 7% and 27%, the last mostly in a few cases. Cross-sections typically moved under twofold, but at worst by over 10⁵ (in Ge). By the later, fuller set of those repeats, about one in nine distances between the minima, and one in seven Huang–Rhys factors, moved by 10% or more. Searching 26 crossings in all coordinates changed their barriers by about 20% of their mean, and lowered 5 by over 0.1 eV. In a small cell, VASP's HSE06 repeated 172 sums of the two relaxation energies to 0.3% of their mean in the wider gaps, and to 0.5% in the narrower. In one more it ended in another electronic state, and was 55% higher. A barrier that rests on an extended curve is rough. Searching 61 defects again, with three times the random moves, found a lower state at 7 of their 183 stable charges (4%).", "definitions": "Q is the mass-weighted distance along the straight line from the higher charge's minimum (x = 0) to the lower's (x = 1). A charge's relaxation energy is its energy at the other's structure above its own minimum. Its phonon energy is from the cell's curvature along Q about that minimum, and its Huang–Rhys factor counts the phonons in its relaxation. A barrier on the curves is the least classical energy at which the two states meet, with the carrier at its band's edge. Tunnelling or a crossing off the line can make a real activation energy far lower, and a repulsive centre's field adds to it. Marcus's is (released − λ)²/4λ, for the mean relaxation energy λ, where the two are within twofold. A capture is inverted if it releases more than the final charge's relaxation energy. Light's energies are vertical ones, between the level and that band's edge. They're given where they lie in the gap and both charges keep the carrier on the defect, and don't show that it glows. A width is at half height, for a Gaussian. It takes one vibration along the line for all those in the cell, and so is narrower than they would give wherever soft and stiff ones both take part. A cross-section is for direct capture by many phonons alone, into one final structure, and is the coefficient over √(3kT/m), with the density-of-states mass. It leaves out capture through excited or hydrogen-like states, other vibrations, Auger capture and light, so a real one can be far larger. The carrier is taken to be in its band, though many oxides trap holes by themselves. A host's atom between the sites, with an empty site beside it, has sometimes just swung aside by about 1 Å, with its bonds whole. A small v is a vacancy.", "notes_with_values_in_HSE06_unless_they_name_another_method": ["Some of these results are doubtful; see the notes after them."], "band_gap_eV": {"HSE06": 3.38, "DD-r²SCAN": 3.94, "HISS": 3.92, "r²SCAN": 2.71}, "level_above_valence_band_eV": {"HSE06": 1.22, "DD-r²SCAN": 1.53, "HISS": 1.7, "r²SCAN": 0.77}, "distance_between_the_minima_u½Å": {"HSE06": 9.62, "DD-r²SCAN": 10.11, "HISS": 9.79, "r²SCAN": 10.51}, "longest_move_of_an_atom_Å": {"HSE06": 0.63, "DD-r²SCAN": 0.66, "HISS": 0.64, "r²SCAN": 0.68}, "part_of_each_relaxation_energy_from_ions_beyond_the_cell_eV": 0.08, "states": [{"charge": 1, "net_spin_μB": 1, "structure_in_HSE06": "A 4-fold site of S is empty.", "relaxation_is_a_rough_one_from_an_extended_curve_in": "r²SCAN", "relaxation_energy_eV": {"HSE06": 1.25, "DD-r²SCAN": 1.35, "HISS": 1.45, "r²SCAN": 1.18}, "phonon_energy_meV": {"HSE06": 9, "DD-r²SCAN": 9, "HISS": 10, "r²SCAN": 9}, "Huang_Rhys_factor": {"HSE06": 130.0, "DD-r²SCAN": 140.0, "HISS": 140.0, "r²SCAN": 130.0}}, {"charge": 0, "net_spin_μB": 0, "structure_in_HSE06": "A 4-fold site of S is empty.", "relaxation_energy_eV": {"HSE06": 1.27, "DD-r²SCAN": 1.32, "HISS": 1.29, "r²SCAN": 1.29}, "phonon_energy_meV": {"HSE06": 14, "DD-r²SCAN": 14, "HISS": 14, "r²SCAN": 14}, "Huang_Rhys_factor": {"HSE06": 86.0, "DD-r²SCAN": 89.0, "HISS": 89.0, "r²SCAN": 87.0}}], "electron_capture": {"reaction": "v_S(+1) + e⁻ → v_S(0)", "centre": "attractive", "energy_released_eV": {"HSE06": 2.16, "DD-r²SCAN": 2.41, "HISS": 2.22, "r²SCAN": 1.94}, "Marcus's_barrier_eV": {"HSE06": 0.16, "DD-r²SCAN": 0.21, "HISS": 0.13, "r²SCAN": 0.1}, "emitted_light_eV": {"HSE06": 0.89, "DD-r²SCAN": 1.09, "HISS": 0.94, "r²SCAN": 0.65}, "its_width_at_0_K_eV": {"HSE06": 0.25, "DD-r²SCAN": 0.25, "HISS": 0.25, "r²SCAN": 0.24}, "absorbed_light_that_frees_the_carrier_eV": {"DD-r²SCAN": 3.76, "HISS": 3.67}, "doubts_on_the_cross_section": "An attractive centre often captures much faster through its hydrogen-like states.", "direct_multiphonon_cross_section_at_300_K_cm²": {"HSE06": 5.5e-16, "DD-r²SCAN": 6.3e-18, "HISS": 1.2e-16, "r²SCAN": 2.7e-14}, "its_range_among_the_hybrids_in_decades": 1.9, "in_HSE06": {"coupling_eV_per_u½Å": 0.036, "coupling_taken_at": "v_S(0)", "Sommerfeld_factor_at_300_K": 8.5, "coefficient_at_300_K_cm³_per_s": 1.4e-08, "cross_section_cm²": {"150 K": 3.3e-18, "450 K": 5.5e-15}, "its_activation_energy_near_300_K_eV": 0.17}}, "hole_capture": {"reaction": "v_S(0) + h⁺ → v_S(+1)", "centre": "neutral", "energy_released_eV": {"HSE06": 1.22, "DD-r²SCAN": 1.53, "HISS": 1.7, "r²SCAN": 0.77}, "barrier_rests_on_an_extended_curve_in": "DD-r²SCAN and HISS", "barrier_on_the_curves_eV": {"HSE06": 0.0, "DD-r²SCAN": 0.01, "HISS": 0.02, "r²SCAN": 0.06}, "Marcus's_barrier_eV": {"HSE06": 0.0, "DD-r²SCAN": 0.01, "HISS": 0.02, "r²SCAN": 0.04}, "emitted_light_eV": {"DD-r²SCAN": 0.17, "HISS": 0.25}, "absorbed_light_that_frees_the_carrier_eV": {"HSE06": 2.49, "DD-r²SCAN": 2.85, "HISS": 2.99, "r²SCAN": 2.06}, "doubts_on_the_cross_section": "The coupling along the line is very weak, as it is where symmetry forbids it, so other vibrations, or a band just past the edge, may carry the capture.", "direct_multiphonon_cross_section_at_300_K_cm²": {"HSE06": 2.4e-15, "DD-r²SCAN": 2.1e-15, "HISS": 1.4e-15, "r²SCAN": 2.8e-16}, "its_range_among_the_hybrids_in_decades": 0.2, "in_HSE06": {"coupling_eV_per_u½Å": 0.002, "coupling_taken_at": "v_S(+1)", "Sommerfeld_factor_at_300_K": 1.0, "coefficient_at_300_K_cm³_per_s": 2.7e-08, "cross_section_cm²": {"150 K": 4.5e-15, "450 K": 1.6e-15}, "its_activation_energy_near_300_K_eV": -0.02}}, "agreement_between_methods": {"the_level_lies": {"in the gap's lower half": "HSE06, DD-r²SCAN, HISS and r²SCAN"}, "the_lower_barrier_on_the_curves_is": {"the hole's": "HSE06, DD-r²SCAN, HISS and r²SCAN"}, "the_electron's_capture_is": {"inverted": "HSE06, DD-r²SCAN, HISS and r²SCAN"}, "the_hole's_capture_is": {"not inverted": "HSE06 and r²SCAN", "inverted": "DD-r²SCAN and HISS"}, "range_of_λ_among_the_hybrids_as_percent_of_its_mean": 8}, "atoms_in_HSE06": {"orbital_that_takes_the_carrier": "By Löwdin's projections at x = 0.5 and one k-point, which can make like atoms differ, it has 19% on Zn1 (mostly s), 19% on Zn3 (mostly s), 19% on Zn2 (mostly s) and 8% on Zn4 (mostly p), and 2% on the half of the atoms that is furthest from the defect.", "bonds_and_near_distances_that_change_most_Å_from_+1_to_0": ["Zn2–Zn3 4.039 → 2.964", "Zn1–Zn2 4.038 → 2.964", "Zn1–Zn3 4.038 → 2.964", "Zn2–S3 2.290 → 2.431", "S2–Zn3 2.290 → 2.431", "Zn2–S7 2.290 → 2.431", "Zn1–S4 2.291 → 2.431", "Zn1–S5 2.291 → 2.431", "S1–Zn3 2.290 → 2.431"], "shortest_distances_between_a_vacancy's_neighbours_Å": ["Zn–Zn 4.04 → 2.96 (3.81 in the perfect crystal)", "Zn–Zn 4.04 → 2.96 (3.81 in the perfect crystal)", "Zn–Zn 4.04 → 2.96 (3.81 in the perfect crystal)", "Zn–Zn 4.05 → 3.74 (3.81 in the perfect crystal)", "Zn–Zn 4.05 → 3.74 (3.81 in the perfect crystal)", "Zn–Zn 4.05 → 3.74 (3.81 in the perfect crystal)"], "columns": "atom | place at x = 0, in Å from the defect's middle | move to x = 1, in Å | moments at x = 0 and 1, in μB", "nearest_atoms": ["Zn1 | -1.43 -1.43 -1.43 | 0.31 0.31 0.45 | 0.16 0.00", "Zn2 | 1.43 -1.43 1.43 | -0.45 0.32 -0.31 | 0.16 0.00", "Zn3 | -1.43 1.43 1.43 | 0.32 -0.44 -0.32 | 0.16 0.00", "Zn4 | 1.44 1.44 -1.44 | 0.07 0.07 -0.07 | 0.15 0.00", "S1 | -2.68 2.68 -0.02 | 0.09 -0.10 0.05 | 0.02 0.00", "S2 | 0.02 2.68 2.68 | -0.05 -0.10 -0.09 | 0.02 0.00", "S3 | 2.68 0.02 2.68 | -0.10 -0.05 -0.09 | 0.02 0.00", "S4 | -2.68 0.02 -2.68 | 0.09 -0.05 0.10 | 0.02 0.00", "S5 | 0.02 -2.68 -2.68 | -0.05 0.09 0.10 | 0.02 0.00", "S6 | -2.68 -2.68 0.02 | 0.03 0.03 -0.01 | 0.02 0.00", "S7 | 2.68 -2.68 -0.02 | -0.10 0.09 0.05 | 0.02 0.00", "S8 | -0.02 -2.68 2.68 | 0.01 0.03 -0.03 | 0.02 0.00", "S9 | -2.69 -0.02 2.69 | 0.03 0.01 -0.03 | 0.02 0.00"]}, "curves_in_HSE06": {"columns": "x | Q in u½Å | the cell's energy in eV above its own minimum, of v_S(+1) | of v_S(0). Brackets mark a point that the curve leaves out, as one charge's electrons are changing their state there or before it, and a dash one that wasn't obtained.", "points": ["-1.64 | -15.77 | 2.625 | –", "-1.24 | -11.96 | 1.436 | (3.851)", "-0.81 | -7.84 | 0.598 | 2.858", "-0.37 | -3.56 | 0.126 | 1.910", "0.00 | 0.00 | 0.000 | 1.189", "0.17 | 1.60 | 0.028 | 0.893", "0.33 | 3.21 | 0.115 | 0.622", "0.50 | 4.81 | 0.269 | 0.384", "0.67 | 6.42 | 0.494 | 0.189", "0.83 | 8.02 | 0.793 | 0.053", "1.00 | 9.62 | 1.164 | 0.000", "1.28 | 12.33 | (1.612) | 0.219", "1.45 | 13.92 | – | 0.663", "1.60 | 15.42 | – | 1.482", "1.74 | 16.70 | – | 2.701"]}, "host_crystal": {"primitive_cell_Å": ["2.6951 -2.6951 0.0000", "-2.6951 0.0000 -2.6951", "2.6951 2.6951 0.0000"], "supercell_matrix": [[-3, 0, 3], [-3, 0, -3], [-3, -6, -3]], "nearest_image_Å": 16.2, "means_over_directions_in_r²SCAN": {"optical_permittivity": 5.43, "static_permittivity": 8.53, "mean_longitudinal_optical_phonon_meV": 42}, "masses_of_one_band_and_valley_in_HSE06": {"electron": {"density_of_states": 0.2, "harmonic_mean": 0.2}, "hole": {"density_of_states": 1.0, "harmonic_mean": 0.39}}}, "notes_on_the_results": {"notes_with_values_in_HSE06_unless_they_name_another_method": ["v_S(+1) is never the lowest charge (a negative U), by at least 0.41 eV: +2 and 0 are equal at 1.63 eV from the valence band's edge.", "In HSE06, DD-r²SCAN, HISS and r²SCAN an atom moves by over 0.6 Å, so one straight vibration describes the change only roughly."]}, "run_times": ["HSE06 relaxation and search for lower electronic states in our DFT code, 3 runs (215 atoms): 23 to 34 s each on one H100.", "HSE06 in our DFT code: both charges' relaxations, the points of both curves, and the searches for lower electronic states (215 atoms): 198 s on one H100.", "HSE06 relaxation of the perfect supercell, and band edges in the primitive cell, in our DFT code (216 atoms): 21 s on one H200.", "HSE06 electron–phonon couplings with the band edges in our DFT code (215 atoms): 161 s on one H100.", "DD-r²SCAN in our DFT code: both charges' relaxations, the points of both curves, and the searches for lower electronic states (215 atoms): 345 s on one H100.", "DD-r²SCAN relaxation of the perfect supercell, and band edges in the primitive cell, in our DFT code (216 atoms): 14 s on one H200.", "HISS in our DFT code: both charges' relaxations, the points of both curves, and the searches for lower electronic states (215 atoms): 238 s on one H100.", "HISS relaxation of the perfect supercell, and band edges in the primitive cell, in our DFT code (216 atoms): 30 s on one H200.", "r²SCAN in our DFT code: both charges' relaxations, the points of both curves, and the searches for lower electronic states (215 atoms): 2,861 s on 32 vCPUs (AMD EPYC 9755).", "r²SCAN relaxation of the perfect supercell, and band edges in the primitive cell, in our DFT code (216 atoms): 44 s on 32 vCPUs (Intel Xeon)."]}